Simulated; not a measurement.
{"film": "amorphous In–Ga–Zn oxide (In:Ga:Zn = 2:2:1)", "defect": "one added H", "method": "Plane-wave PAW DFT in VASP 6.6.1, with the potentials In_d, Ga_d_GW, Zn, O and H, at 450 eV, in a periodic amorphous cell of about 72 metal atoms, made self-consistent at the one k-point (¼, ¼, ¼). Each run begins with a rough one in PBEsol, which in a charged cell gives a BRMIX warning, as it starts from neutral atoms. Every run is a single point at a structure that r²SCAN relaxed in our DFT code, in a cell that a learned potential had quenched. A defect's structure is a minimum from a search about one site. It needn't be the lowest there, nor its charge the stable one. The cell has one defect for about 100 O, and a uniform background cancels any charge. Its O are matched to the perfect film's by the least movement, which also names any vacant site, and a distance from the defect is from the nearest of that site and its H. r²SCAN and LAK are meta-GGAs, and HSE06 is a screened hybrid. A shift is a core electron's binding energy, as XPS sees it, less its element's mean in the perfect cell. An initial-state shift has no hole, and is that of the depth of r²SCAN's 1s level, for the metals too. A shift with the hole comes from the cost in total energy of taking an electron from one atom's O 1s, In 3d, Ga 2p or Zn 2p shell and out of the cell, while the valence electrons relax, without spin, and the atoms and the other core electrons are held. That cost less the 1s level's depth is set against its mean over eight O, or two atoms of that metal, drawn at random from the perfect cell, and the difference is added to the initial-state shift. A defect's cell is aligned with the perfect one on the levels of the half of the atoms that lie furthest from the defect. The atoms described are any hydroxyl's O, the nearest metal to any H on metal and, where electrons are trapped, the nearby metal or pair of metals whose spheres gain most s electrons in r²SCAN. Beside an H, those must also match the metals that hold the electrons in our DFT code. If that leaves no O or no metal, the most changed one is added, which is that within 4 Å whose 1s level the defect moves most, up or down. In, Ga and Zn count as bonded to O within 2.65, 2.35 and 2.5 Å, and to H within 2.45, 2.2 and 2.25, and H to O within 1.3.", "film's_making": "The film is modelled by 8 cubic, periodic and stoichiometric cells of 168 atoms, with no surface and no hydrogen of their own. A learned potential cooled each from a melt, at 10 K/ps from 1,900 to 700 K, at no pressure. r²SCAN relaxed the cells to zero pressure, though a cube keeps a shear stress of about 1 GPa, and aged them: it put a vacancy (neutral, and +2) or a proton at each O, or a hydride beside each metal atom, relaxed, undid that and relaxed again, and kept any form that was over 0.04 eV lower with no O–O or metal–metal bond. A wider search can still find lower ones. A sputtered or ALD film isn't made so, and its structure may differ.", "known_errors": "An initial-state shift can have the wrong sign beside a defect: in our first 450 or so defects, r²SCAN's hole added 0.4 to 1.0 eV at a hydroxyl, and took 0.3 to 1.0 eV from a metal with trapped electrons, 0.2 ± 0.1 from a hydride's metal and 0.1 ± 0.2 from an O beside a vacancy. Beside a charged defect that was alone, with no free carriers, the shifts would be roughly 0.2 eV higher for each positive charge and lower for each negative one, which can be 100% of them, and that isn't added. The few drawn atoms leave the zero of the shifts with a hole unsure by about 0.04 eV, or 8% of a shift of 0.5 eV. In five defects' cells, a cutoff of 600 eV or four k-points moved r²SCAN's shifts by at most 0.01 eV, or 2% of their mean size. Between gases, such shifts were within about 5% of those of PySCF with all electrons, though each metal had only two or three gases. No larger cell was tried, and no second code has repeated a film.", "lab_check": "Against hydroxyls' measured O 1s shifts in eight crystalline hydroxides and oxyhydroxides, r²SCAN's were 14% (0.16 eV) off on average, mostly too small, which passes our bar of 25%. LAK's and HSE06's were 12% off. In amorphous InGaZnO₄, ZnGa₂O₄ and ZnAl₂O₄, seven separations of O 1s from a metal's line, less the same in that metal's own oxide, were 92% (0.23 eV) off in r²SCAN, which misses that bar, though the sources themselves scatter by 0.1 to 0.3 eV. The shifts of metal–metal bonds in GaSe and InSe had the right sign and were 33% too small, but are too few for a test. No shift at a vacancy or a hydride was checked.", "series": "XPS shifts: added H atoms in amorphous In–Ga–Zn oxide (In:Ga:Zn = 2:2:1)", "cell": {"name": "cell 1, site 134", "atoms_with_no_defect": "In28 Ga28 Zn14 O98", "side_Å": 12.92, "film's_density_g/cm³": 5.88}, "charge": "+1", "hydrogen_is": "a hydroxyl", "atoms_within_4_Å_of_the_defect_or_described_below,_by_their_numbers_in_this_cell,_xyz_in_Å": "H 168: 0.00 0.00 0.00; O 138: -0.16 0.50 -0.82; O 71: -1.67 -0.96 1.00; Zn 67: 0.57 2.24 -0.21; O 118: 0.71 1.47 1.70; O 97: 1.32 -1.34 1.66; In 3: -2.05 -1.15 -0.96; Zn 68: 1.30 -2.24 0.02; O 134: -0.15 -2.26 -1.27; In 2: 0.73 -0.59 -2.47; In 15: -1.28 0.60 2.36; O 96: 2.45 -1.41 -1.33; In 4: 2.48 0.24 2.19; O 72: -2.22 2.17 1.35; O 76: 2.32 2.34 -1.05; O 152: -1.38 -0.48 -3.17; Ga 43: 0.29 -2.18 2.94; O 127: -3.55 0.24 -1.60; O 87: -0.51 3.85 -0.45; O 149: 1.18 1.17 -3.55; O 106: -0.61 -0.83 3.80; O 117: 3.88 0.60 0.68", "atoms": [{"line": "O 1s of atom 138", "is": "a hydroxyl's O", "neighbours_(and_how_many_O_each_metal_has)": "Zn at 1.99 Å (4 O), In at 2.16 Å (6 O), In at 2.51 Å (6 O); H at 0.971 Å", "from_the_defect_Å": 0.97, "in_the_perfect_film": "Zn at 1.94 Å (4 O), In at 2.14 Å (6 O), In at 2.22 Å (5 O), Ga at 2.24 Å (5 O)", "moved_from_there_Å": 0.7, "initial-state_shift_in_r²SCAN_eV": 0.59, "of_which_the_change_from_the_perfect_film_eV": 1.14, "shift_with_the_hole_eV": {"r²SCAN": 1.29, "LAK": 1.41, "HSE06": 1.27}}, {"line": "In 3d of atom 3", "is": "the most changed metal within 4 Å", "neighbours": "O at 2.01, 2.10, 2.14, 2.21, 2.39 and 2.51 Å; nearest metal Ga at 2.96 Å", "from_the_defect_Å": 2.54, "in_the_perfect_film": "O at 2.00, 2.13, 2.13, 2.18 and 2.22 Å; nearest metal Ga at 2.83 Å", "moved_from_there_Å": 0.13, "initial-state_shift_in_r²SCAN_eV": -0.23, "of_which_the_change_from_the_perfect_film_eV": 0.31, "shift_with_the_hole_eV": {"r²SCAN": -0.19, "LAK": -0.21, "HSE06": -0.21}}], "other_atoms_within_4_Å": {"columns": "the atom (and its neighbours), its distance from the defect in Å, its initial-state shift in r²SCAN, and the change in that from the perfect film, in eV", "rows": ["O 71 (In3) 2.17 -0.79 0.00", "Zn 67 (4 O) 2.32 0.06 0.17", "O 118 (In2GaZn) 2.36 0.12 0.02", "O 97 (InGaZn) 2.51 -0.07 0.02", "Zn 68 (4 O) 2.60 0.04 -0.03", "O 134 (In3Zn) 2.60 -0.47 -0.05", "In 2 (6 O) 2.64 -0.14 0.15", "In 15 (6 O) 2.75 -0.31 0.07", "O 96 (In2Zn2) 3.12 0.05 0.06", "In 4 (5 O) 3.32 0.14 0.04", "O 72 (In2Ga) 3.39 -0.41 0.00", "O 76 (Ga2Zn) 3.46 -0.02 0.01", "O 152 (In3Ga, was In2Ga) 3.49 0.28 0.65", "Ga 43 (4 O) 3.68 -0.30 -0.01", "O 127 (In2Ga) 3.90 0.03 0.22", "O 87 (Ga2Zn) 3.91 0.09 0.17", "O 149 (In2Ga) 3.92 0.10 0.14", "O 106 (In2Ga) 3.94 -0.20 0.05", "O 117 (In2Ga) 3.99 0.27 0.04"]}, "initial-state_shifts_in_r²SCAN_of_the_cell's_97_O_other_than_a_hydroxyl's": {"mean_change_from_the_perfect_film_of_the_13_within_4_Å_eV": 0.1, "greatest_eV": {"here": 1.06, "at_the_same_sites_in_the_perfect_film": 1.0}, "number_over_+0.8_eV": {"here": 3, "at_the_same_sites_in_the_perfect_film": 2}}, "rough_addition_to_the_shifts_beside_the_defect_if_it_were_alone,_with_no_background_or_free_carriers,_as_a_point_charge_in_the_film's_calculated_static_permittivity_eV": 0.21, "mean_seconds_for_one_hole_on_16_vCPUs,_with_the_last_two_starting_from_r²SCAN's_orbitals": {"the start in PBEsol": 235, "r²SCAN": 376, "LAK": 543, "HSE06": 2736}, "run_times": ["r²SCAN ground state, with core levels and field gradients, in VASP, 2 runs (168 to 169 atoms): 803 to 822 s each on 16 vCPUs (AMD EPYC, Intel Xeon).", "single points with a core hole in r²SCAN, then LAK, then HSE06, in VASP, 2 runs (169 atoms): 3,661 to 4,123 s each on 16 vCPUs (AMD EPYC, Intel Xeon).", "LAK ground state, with core levels and field gradients, in VASP (169 atoms): 1,067 s on 16 vCPUs (AMD EPYC).", "HSE06 ground state, with core levels and field gradients, in VASP (169 atoms): 4,452 s on 16 vCPUs (AMD EPYC)."]}